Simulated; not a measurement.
{"formula": "SrCd2As2", "space_group": "P-3m1", "property": "Bader charges", "method": {"name": "r²SCAN+rVV10, with Bader's analysis of the density", "program": "our DFT code", "known_error": "In our tests on over 100 crystals, our DFT code's and VASP's mean charges of an element differed by 0.01 e in the median, and by about 0.3 e at most, in perchlorates, where our DFT code's match a calculation with all the electrons."}, "notes": ["A Bader charge is not an oxidation state: in a salt it's usually smaller, and in an alloy it also counts how the atoms share the space.", "Our own script averages the atoms' charges, and gives any maximum of the density on a bond between two like atoms of a non-metal or metalloid to those atoms."], "caution": "The crystal's structure or ground state is in some doubt; see the notes after the results.", "values": {"mean_charges_e": {"Sr": 1.44, "Cd": 0.49, "As": -1.21}, "mean_basin_volumes_Å3": {"Sr": 19.5, "Cd": 21.8, "As": 32.0}}, "structure": {"cell": {"a": 4.454, "c": 7.401}, "sites": [["Sr", "1a", 0, 0, 0], ["Cd", "2d", "1/3", "2/3", 0.3682], ["As", "2d", "1/3", "2/3", 0.7499]], "relaxed_in": "r²SCAN+rVV10", "starting_structure": "a calculated one from the Materials Project"}, "ground_state": {"method": "r²SCAN+rVV10", "program": "our DFT code", "energy_above_hull_meV_per_atom": 0, "magnetic_order": "none"}, "notes_on_the_results": {"notes": ["The remaining notes are on the crystal's structure and ground state.", "At its size, the gap in r²SCAN+rVV10 is typically 20 to 40% too narrow, by our tests, and can be under half the real one."]}, "run_times": {"this_property": ["Our DFT code, r²SCAN+rVV10 single point with Bader charges (5 atoms, 375 k-points): 8 s on 4 vCPUs (AMD EPYC)."]}}